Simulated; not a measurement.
{"formula": "RbNa2HgF8", "space_group": "P-1", "property": "effective masses", "method": {"name": "r²SCAN without spin–orbit coupling or phonons, as the bare bands' conductivity masses, averaged over each edge's carriers at 300 K", "program": "The DFT code and BoltzTraP2 26.3.1"}, "notes": ["A carrier's mass is the harmonic mean over directions.", "The distance to the next band is the least at one k-point, among the states within 0.1 eV of the edge.", "Spin–orbit coupling on its heavy atoms can change the masses markedly.", "The moments are held in their order, which a real crystal may have lost at 300 K. Another order, even of nearly the same energy, can halve or double a heavy mass.", "Values are capped at 50 mₑ. A heavier mass is only rough, and the interpolation's noise can make it far too light.", "The remaining notes are on the crystal's structure and ground state.", "The gap of a halide in r²SCAN is typically 25 to 35% too narrow, by our tests.", "r²SCAN can choose the wrong magnetic order, or give one to a crystal that really has none."], "caution": "Some of these results are doubtful; see the notes after them.", "structure": {"cell": {"a": 5.101, "b": 4.933, "c": 7.879, "alpha": 90.24, "beta": 90.19, "gamma": 91.41}, "sites": [["Rb", "1a", 0, 0, 0], ["Na", "2i", 0.4989, 0.4996, 0.7236], ["Hg", "1b", 0, 0, 0.5], ["F", "2i", 0.2271, 0.8506, 0.3042], ["F", "2i", 0.2496, 0.3397, 0.4988], ["F", "2i", 0.2315, 0.856, 0.6956], ["F", "2i", 0.3095, 0.4825, 0.9998]], "relaxed_in": "r²SCAN", "starting_structure": "a calculated one from the Alexandria database"}, "values": {"electron_mass_mₑ": "over 50", "electron_masses_by_direction_mₑ": {"at 10° from b": "over 50", "at 13° from [101]": "over 50", "at 25° from a": "over 50"}, "electron_density_of_states_mass_mₑ": 37, "effective_density_of_conduction_states_at_300_K_per_cm3": 5.7e+21, "distance_to_the_next_conduction_band_of_its_spin_eV": 0.0, "hole_mass_mₑ": "over 50", "hole_masses_by_direction_mₑ": {"along [110]": "over 50", "at 9° from [1−1−1]": "over 50", "at 14° from [1−11]": "over 50"}, "hole_density_of_states_mass_mₑ": 40, "effective_density_of_valence_states_at_300_K_per_cm3": 6.5e+21, "distance_to_the_next_valence_band_of_its_spin_eV": 0.0}, "ground_state": {"method": "r²SCAN", "program": "dft", "energy_above_hull_meV_per_atom": 35, "magnetic_order": "antiferromagnetic"}, "notes_on_the_results": {"notes": ["Electrons: 300 mₑ at 10° from b, 430 at 13° from [101] and 530 at 25° from a, with a harmonic mean of 400. Their density-of-states mass, with all bands and valleys, is 37.2 mₑ. At the edge's own wavevector, the next band of its spin lies 0.02 eV higher. Among the states within 0.1 eV of the edge, that vertical distance falls to zero.", "Holes: 90 mₑ along [110], 1000 at 9° from [1−1−1] and 1900 at 14° from [1−11], with a harmonic mean of 240. Their density-of-states mass, with all bands and valleys, is 40.4 mₑ. At the edge's own wavevector, the next band of its spin lies 0.01 eV lower. Among the states within 0.1 eV of the edge, that vertical distance falls to zero.", "The gap of these bands, 1.34 eV, is well under HSE06's, 2.69, so their edges may be other states than the real ones, or have other shapes.", "The magnetic cell is twice as large as the crystal's primitive cell. That folds the bands, so the next band can be the same one, brought from another wavevector.", "The interpolation failed our checks on a uniform k-mesh of 144 points, so these masses are from one of 420, with any finer points near the band edges.", "A check of the slopes at some points suggests that the interpolation makes the holes about 11% too heavy.", "The remaining notes are on the crystal's structure and ground state.", "The crystal's structure is within 0.1 Å of space group P2/m."], "on_the_method": {"known_error": "We have no test on magnets or on bands as narrow as its electrons' and holes', whose masses depend strongly on the functional, and whose real carriers often hop as small polarons."}}, "run_times": {"this_property": ["r²SCAN single point with band energies, 10 runs (24 atoms, 96 k-points, spin-polarised): from 17 s (bands at 2 k-points) to 3.7 min (bands at 320 k-points) on 16 vCPUs, summing to 13 min.", "BoltzTraP2, band interpolation and Boltzmann transport, 2 runs (24 atoms, 8 bands): 3 s (74 irreducible k-points) and 4 s (211 irreducible k-points) on 4 vCPUs (Intel Xeon).", "Together these used 3.4 vCPU-hours."]}}